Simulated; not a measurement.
{"formula": "Th2PON", "space_group": "P3m1", "property": "lattice thermal conductivity", "of": {"temperature_K": 300}, "method": {"name": "the phonons' Boltzmann equation with three-phonon, four-phonon and isotope scattering, and wave-like tunnelling between branches, on forces from r²SCAN", "program": "The DFT code, phono3py 4.13 and FourPhonon 1.3, with our own scripts for the force constants", "known_error": "In our test of r²SCAN near 300 K on 44 crystals that are bonded in three dimensions, it lay typically 13% above single crystals' measured values and 50% above polycrystals', and one in ten was off by a factor of 2."}, "notes": ["The conductivity is a mean over directions, for the perfect lattice as it is at 0 K, whether or not that survives to this temperature.", "The force constants were fitted to the forces in 166 randomly displaced supercells, with Born charges found by perturbation theory with r²SCAN.", "The strongest bonds set the cubic forces' share, which says little of a loosely held atom.", "The carriers' medians are weighted by the heat that each mode carries, and that of the free path needn't be the product of the other two. These medians follow whichever modes still carry the heat, so more scattering can raise them.", "Branches are counted from the lowest at each wavevector.", "The phonons' mesh has 2,601 wavevectors, and a listed mode's share of the heat is that of all its equivalent wavevectors together. The modes nearest Γ also stand for the longer waves that the mesh misses, so their shares, and those of the lowest frequencies, depend on the mesh.", "Tunnelling between branches is in the conductivity, and is left out of the shares of the heat and of the medians.", "The grains' walls are taken to scatter every phonon. The values by axis within one grain include tunnelling.", "The crystal is taken as perfectly ordered, and any mixing of its elements on one kind of site, as in a solid solution, would usually lower the conductivity, and greatly if their masses differ widely.", "An element's sites are numbered in the order in which the structure lists them.", "Wavevectors q are in the reciprocal axes of the conventional cell.", "The vibrations are calculated without spin–orbit coupling, which can shift them with such heavy atoms.", "The remaining notes are on the crystal's structure and ground state.", "The gap in r²SCAN is typically 20 to 30% too narrow, by our tests."], "values": {"conductivity_W_per_m_K": 14, "conductivity_by_axis_W_per_m_K": {"a": 15, "b": 15, "c": 12}, "isotopically_pure_conductivity_W_per_m_K": 14, "conductivity_in_100_nm_grains_W_per_m_K": 7.3, "conductivity_by_axis_within_one_100_nm_grain_W_per_m_K": {"a": 8.3, "b": 8.3, "c": 5.2}, "frequency_below_which_heat_is_carried_in_100_nm_grains_cm-1": {"50%": 81, "90%": 157}, "percent_of_heat_by_the_lowest_three_branches_in_100_nm_grains": 70, "lattice_thermal_diffusivity_mm2_per_s": 7.7, "isochoric_heat_capacity_MJ_per_m3_K": 1.85, "heat_carriers": {"median_free_path_nm": 83, "median_speed_km_per_s": 2.5, "median_lifetime_ps": 32, "percent_of_heat_capacity_that_carries_half_the_heat": 1.5}, "frequency_below_which_heat_is_carried_cm-1": {"50%": 60, "90%": 116}, "percent_of_heat_by_frequency_cm-1": {"0 to 20": 4, "20 to 40": 27, "40 to 60": 18, "60 to 80": 19, "80 to 100": 15, "100 to 120": 8, "120 to 140": 3, "140 to 160": 1, "160 to 180": 1, "over 180": 4}, "percent_of_heat_by_branch": {"1": 31, "2": 24, "3": 27, "4": 7, "5": 5, "6": 2, "7 to 15": 4}, "modes_that_carry_the_most_heat": [{"branch": 3, "at": "q = (1/17, 0, 0)", "equivalent_wavevectors": 6, "frequency_cm-1": 29, "speed_km_per_s": 5.0, "lifetime_ps": 140, "percent_of_heat": 4.3}, {"branch": 3, "at": "q = (0, 0, 1/9)", "equivalent_wavevectors": 2, "frequency_cm-1": 27, "speed_km_per_s": 5.0, "lifetime_ps": 360, "percent_of_heat": 4.0}, {"branch": 3, "at": "q = (1/17, 0, 1/9)", "equivalent_wavevectors": 6, "frequency_cm-1": 40, "speed_km_per_s": 5.0, "lifetime_ps": 110, "percent_of_heat": 2.9}, {"branch": 2, "at": "q = (0, 1/17, 1/9)", "equivalent_wavevectors": 6, "frequency_cm-1": 22, "speed_km_per_s": 2.7, "lifetime_ps": 270, "percent_of_heat": 2.2}, {"branch": 1, "at": "q = (1/17, 0, 0)", "equivalent_wavevectors": 6, "frequency_cm-1": 15, "speed_km_per_s": 2.7, "lifetime_ps": 240, "percent_of_heat": 2.2}, {"branch": 1, "at": "q = (0, 1/17, 1/9)", "equivalent_wavevectors": 6, "frequency_cm-1": 22, "speed_km_per_s": 2.8, "lifetime_ps": 190, "percent_of_heat": 1.6}, {"branch": 1, "at": "q = (1/17, 1/17, 0)", "equivalent_wavevectors": 6, "frequency_cm-1": 26, "speed_km_per_s": 2.6, "lifetime_ps": 230, "percent_of_heat": 1.5}, {"branch": 3, "at": "q = (1/17, 1/17, 1/9)", "equivalent_wavevectors": 12, "frequency_cm-1": 56, "speed_km_per_s": 4.7, "lifetime_ps": 37, "percent_of_heat": 1.4}], "heat_capacity_weighted_anharmonic_linewidth_percent_of_frequency": 1.1, "cubic_forces_at_classical_thermal_displacements_percent_of_harmonic": 12, "four_phonon_percent_of_heat_carrying_phonons_scattering": 4, "tunnelling_percent_of_conductivity": 1}, "structure": {"cell": {"a": 4.034, "c": 6.865}, "sites": [["Th", "1a", 0, 0, 0], ["Th", "1b", "1/3", "2/3", 0.4452], ["P", "1c", "2/3", "1/3", 0.714], ["O", "1a", 0, 0, 0.3533], ["N", "1b", "1/3", "2/3", 0.1027]], "relaxed_in": "r²SCAN", "starting_structure": "a calculated one from the Materials Project"}, "ground_state": {"method": "r²SCAN", "program": "dft", "energy_above_hull_meV_per_atom": 0, "magnetic_order": "none"}, "notes_on_the_results": {"notes": ["The conductivity would be 5% higher without four-phonon scattering, and 1% lower in the relaxation-time approximation.", "Our own correction for the longest sound waves, which phono3py's mesh samples poorly, gives 10% of the conductivity.", "By the fitted force constants, the lowest optical mode at Γ is 92 cm⁻¹, moving the atoms mostly perpendicular to c, with 99% of its kinetic energy on Th (51% on Th1 and 49% on Th2); and the lowest mode of the waves that double the cell, at A, is 59 cm⁻¹, moving the atoms mostly perpendicular to c, with 95% of its kinetic energy on Th (49% on Th2 and 47% on Th1). A mode can be low because its atoms are heavy, so these shares needn't show which atom is held most loosely.", "A separate calculation of its harmonic spectrum, by frozen waves, found no imaginary mode at its own wavevectors."]}, "run_times": {"this_property": ["Drawing of randomly displaced supercells: 1 s on 4 vCPUs (AMD EPYC).", "r²SCAN single point, 160 runs: from 8 s (20 atoms, 2×2×2 k-mesh) to 65 s (30 atoms, 12 k-points) on 4 vCPUs, summing to 60 min.", "r²SCAN single point, 10 runs (30 atoms): from 10 s (18 k-points) to 22 s (36 k-points) on 16 vCPUs (AMD EPYC), summing to 2.4 min.", "r²SCAN DFPT permittivity and Born charges with their ground state (5 atoms, 196 k-points, further k-points of its own for the field's response): 20 s on 4 vCPUs (AMD EPYC).", "phono3py and FourPhonon, phonon Boltzmann transport with three-phonon scattering and randomly sampled four-phonon processes, after a fit of force constants to given forces (5 atoms, 2,601 three-phonon q-points): 2.5 min on 16 vCPUs (Intel Xeon).", "Together these used 5.3 vCPU-hours."]}}